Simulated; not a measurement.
{"subject": "A step of wet etching: the Y–O bond of YF₂(H₂O)–OY(OH)₂(H₂O), attacked in water by HF with H₃O⁺, with 3 further water molecules", "context": "The cluster is a free molecule that stands for one site of Y₂O₃, with no lattice to hold it. A metal starts with at most four neighbours here, fewer than it has in many solids, and so may react far more easily than its film. Its levels include its uptake of water, which is taken to be fast, so they aren't like for like with a nonmetal's. It can take up only the case's own few waters, which it shares with any second metal, so it may still have too few. The etchant is met in acidified HF. Clusters and etchants are crossed systematically, so this needn't be a workable etch, and one step's rate isn't a film's etch rate.", "cluster_smiles": "[OH][Y]([OH])(<-[OH2])[O:2][Y:1](<-[OH2])([F])[F]", "etchant_smiles": "[FH:3].[OH3+]", "numbered_atoms": "1 is the centre, 2 leaves it, and 3 or an atom like it attacks. Protons on N, O, S and halogens are free to move, so the names are of the starting forms.", "total_charge": 1, "method": {"search": "A learned potential (OrbMol-v2), with a correction for the solvent that we fitted to DFT, searched at random for the complexes, intermediates and saddles, with protons passing directly or by way of the other molecules. It kept only paths on which the named etchant breaks the named bond, though a water may bind the centre too, and which leave the cluster's other bonds whole. So an attack by another of the molecules, on another bond or on a capping group may be faster. It also left out structures with a further bridge to a metal, which can be much lower. Most of that search ran on a quicker network that we taught to copy the potential, which then refined the lowest. A second search tried more of the waters on each metal, and other ways of sharing them and their protons, at the minima and saddles of the likelier paths, and a third did so again at those that then seemed to decide the barrier. DFT converged those that seemed clearly lower, and ωB97M-V chose among them. B3LYP-D4 binds each of a metal's ligands about 10 kJ/mol more weakly than ωB97M-V. That, and its liking for H₃O⁺, were then allowed for in choosing those forms, the paths and the side wells. All structures are closed shells, so no path by way of radicals, or of the solid's own electrons and holes, was searched.", "structures_and_vibrations": "B3LYP-D4 in PySCF, in a C-PCM continuum of water with SMD's radii (but at least 2 Å for metals), then converged the lowest candidates, followed each saddle downhill to both its ends by relaxations in short steps, and gave the vibrations, by differences of its forces. Its basis is def2-SVP on H to F, and def2-TZVP on heavier atoms without the main groups' f functions, with diffuse functions on N, chalcogens and halogens. Every structure, vibration and energy here is from DFT or beyond. ", "energies": "Final energies are single points by PySCF, in the def2-TZVPD basis with density fitting, in SMD's continuum of water at 25 °C, with SMD18's radii for Br and I and at least 2 Å for each metal. Elements past Kr have def2's scalar-relativistic core potentials, and there is no other relativity, no spin–orbit coupling and no counterpoise correction. The second continuum is C-PCM, with 1.2 times the van der Waals radii (1.32 Å for H, and at least 2.4 Å for metals) and no surface tensions. The values in a vacuum are on the same structures. There most ions with two or more negative charges don't bind their last electrons, which only the basis holds in. CCSD(T) is a composite estimate of its basis limit in a vacuum, with ωB97M-V's solvation energy added: Hartree–Fock in quadruple zeta, MP2's correlation extrapolated from triple and quadruple zeta (both by PySCF), and Psi4's DLPNO-CCSD(T) less its local MP2 in triple zeta, with its normal cut-offs, but for a tight one on pairs and looser ones on triples. The bases are jun-cc-pV(n+d)Z for H, B to F and Al to Cl, cc-pwCVnZ for the d block, and aug-cc-pwCVnZ less its highest diffuse shell for the heavier p block, with core potentials from Cu on. The d block's outer cores and the heavier p block's d shells are correlated, and other cores are frozen. On 14 small reactions of ours, the local approximation was 0.014 eV (0.6% of their mean size) from canonical CCSD(T) on average, and at most 0.04 eV (3%), and bound every complex a little too weakly.", "charges_and_bond_orders": "Charges, Wiberg's bond orders (both in intrinsic atomic orbitals) and frontier levels are ωB97M-V's in SMD. Atoms are numbered by their lines in that point's own structure, and angles are in degrees.", "free_energies": "A free energy adds to each method's energy the zero-point and thermal terms of a rigid rotor and harmonic oscillator, with Grimme's free-rotor entropy for soft modes, at 1 mol/L. Each state is the lowest arrangement that was found for it, with no symmetry number or entropy of conformers, so values are for one bond. Changes of conformer and of hydrogen bonds, the moves of protons away from an intermediate's centre or within the reactants' and products' complexes, and a metal's uptake of water are all taken to be fast.", "barriers_and_rates": "The barrier is the largest rise in free energy along the path, from the separate reactants, their complex, or any intermediate that is reached before that rise's top. B3LYP-D4, with estimated thermal terms, judges which minima off the path are so reached. But where such a minimum seemed deep enough to raise the barrier, and its way in lay within about 30 kJ/mol of that top, ωB97M-V at 25 °C settles it for all methods. Every method's barrier is along the path that is lowest by ωB97M-V, which needn't be its own lowest. Rates are Eyring's, with no tunnelling or recrossing. The continuum is that of pure water at 25 °C at every temperature, which is a rough stand-in for a hot or concentrated bath, and its own entropy is counted in the energy. Bringing molecules together costs a gas's entropy here, so a barrier from the separate reactants probably grows too fast with temperature, by roughly 15 kJ/mol in 100 K, and these rates give no reliable activation energy."}, "known_errors": "These calculations missed their check against measurements, in every method. On 31 measured rates of molecules in water, ωB97M-V's barriers are 13 kJ/mol (17%) off on average, which is over a hundredfold in rate. It orders 49 of 53 clearly different pairs of molecules' rates rightly, but its differences are about as far off as the measured ones are large. Against 19 etch rates of Si, Ge and their compounds, each taken as one site's barrier, it's 27 kJ/mol (30%) off, and orders only 16 of 21 clear pairs rightly, so it doesn't predict selectivities. Its 22 activation energies are 30 kJ/mol (51%) too low on average. No molecule tested an oxidation, fluoride's attack on Si, or any bond of Si or Ge but Si–O, and nothing tested HfO₂, ZrO₂, a low-k film or any III–V compound but AlN. For metals, ωB97M-V's barriers are 15 kJ/mol (29%) too low on average for eight exchanges on dissolved Al and Ga. Against nine etch rates of metals' oxides they are 44 (54%) too low, and order only 8 of 14 clear pairs rightly. In our own tests, three new searches in place of the one, with an earlier and less thorough way of following them up, moved 102 barriers by 4 kJ/mol (6%) on average, 13 of them by over 10, and by at most 26. Converging and vibrating the structures again in a triple-zeta basis on every atom moved 21 smaller cases' barriers by 1.2 kJ/mol (1.4%) on average, and by at most 4. The forces leave out the grid's response. Adding it, on a finer grid, moved 34 structures' free energies by 0.3 kJ/mol on average (0.4% of a typical barrier), and by at most 3.", "separate_reactants": {"about": "The zero of every level is the cluster alone at 1 mol/L, and the etchant together with its waters at 1 mol/L, each in the continuum. That leaves out the coming together of HF and H₃O⁺ from a dilute bath, whose free energy is +21 kJ/mol by ωB97M-V at 1 mol/L, from three waters round each. The cluster's form has OH(Y) and OH(Y)(Y) in place of the named form's O(Y)(Y) and OH₂(Y), since none was found that is clearly lower by ωB97M-V. Its metal has taken up no more water there, so the other levels include any that it then binds.", "cluster": {"centre": "Y6", "centre's_charge": 1.68, "centre's_neighbours": [{"atoms": "Y6–O5", "group": "OH(Y), which leaves", "length_ang": 2.232, "bond_order": 0.49, "charge": -0.84, "hydrogen_bonds_accepted": 0}, {"atoms": "Y6–O7", "group": "OH", "length_ang": 2.183, "bond_order": 0.58, "charge": -0.89, "hydrogen_bonds_accepted": 1, "angle_from_the_leaving_atom": 100}, {"atoms": "Y6–F8", "group": "F", "length_ang": 2.096, "bond_order": 0.62, "charge": -0.65, "hydrogen_bonds_accepted": 0, "angle_from_the_leaving_atom": 113}, {"atoms": "Y6–F9", "group": "F", "length_ang": 2.098, "bond_order": 0.61, "charge": -0.65, "hydrogen_bonds_accepted": 0, "angle_from_the_leaving_atom": 111}], "highest_filled_eV": -10.547, "lowest_empty_eV": 0.451}, "etchant_with_its_waters": {"molecules": "HF + H₃O⁺ + 3 H₂O", "highest_filled_eV": -12.274, "imaginary_modes_counted_as_real_per_cm": ["30i"]}}, "mechanism": "binding first: the metal takes a new group, beside its waters or in place of one, and the bond breaks afterwards", "lowest_path_found": [{"point": "the reactants' complex", "molecules": "Y₂H₁₆O₉F₂²⁺ + F⁻", "free_energy_at_25_C_kJ_per_mol": {"ωB97M-V": -204.1, "PBE0-D3(BJ)": -170.5, "r²SCAN-D4": -187.1, "LC-ωPBE-D3(BJ)": -190.7, "ωB97M-V in C-PCM": -248.9}, "energy_without_thermal_terms_by_ωB97M-V_kJ_per_mol": -282.6, "centre": "Y6", "centre's_charge": 1.52, "centre's_neighbours": [{"atoms": "Y6–O5", "group": "OH(Y), which leaves", "length_ang": 2.292, "bond_order": 0.41, "charge": -0.83, "hydrogen_bonds_accepted": 0}, {"atoms": "Y6–O3", "group": "OH₂", "length_ang": 2.37, "bond_order": 0.33, "charge": -0.74, "hydrogen_bonds_accepted": 0, "angle_from_the_leaving_atom": 83}, {"atoms": "Y6–F8", "group": "F", "length_ang": 2.116, "bond_order": 0.61, "charge": -0.64, "hydrogen_bonds_accepted": 0, "angle_from_the_leaving_atom": 154}, {"atoms": "Y6–F9", "group": "F", "length_ang": 2.153, "bond_order": 0.51, "charge": -0.62, "hydrogen_bonds_accepted": 1, "angle_from_the_leaving_atom": 104}, {"atoms": "Y6–O11", "group": "OH₂", "length_ang": 2.367, "bond_order": 0.34, "charge": -0.73, "hydrogen_bonds_accepted": 0, "angle_from_the_leaving_atom": 80}, {"atoms": "Y6–O13", "group": "OH₂", "length_ang": 2.424, "bond_order": 0.29, "charge": -0.7, "hydrogen_bonds_accepted": 0, "angle_from_the_leaving_atom": 80}], "imaginary_modes_counted_as_real_per_cm": ["43i"]}, {"point": "saddle 1", "what": "Between the two ends of its descents, Y6–F10 forms.", "unstable_mode_per_cm": "104i", "that_mode_mostly_changes": ["Y6–F10"], "free_energy_at_25_C_kJ_per_mol": {"ωB97M-V": -182.5, "PBE0-D3(BJ)": -146.7, "r²SCAN-D4": -166.5, "LC-ωPBE-D3(BJ)": -168.0, "ωB97M-V in C-PCM": -227.2}, "energy_without_thermal_terms_by_ωB97M-V_kJ_per_mol": -260.4, "centre": "Y6", "centre's_charge": 1.49, "centre's_neighbours": [{"atoms": "Y6–O5", "group": "OH(Y), which leaves", "length_ang": 2.266, "bond_order": 0.46, "charge": -0.82, "hydrogen_bonds_accepted": 0}, {"atoms": "Y6–F8", "group": "F", "length_ang": 2.159, "bond_order": 0.51, "charge": -0.61, "hydrogen_bonds_accepted": 1, "angle_from_the_leaving_atom": 84}, {"atoms": "Y6–F9", "group": "F", "length_ang": 2.111, "bond_order": 0.61, "charge": -0.65, "hydrogen_bonds_accepted": 0, "angle_from_the_leaving_atom": 94}, {"atoms": "Y6–F10", "group": "F", "length_ang": 3.079, "bond_order": 0.09, "charge": -0.7, "hydrogen_bonds_accepted": 2, "angle_from_the_leaving_atom": 68}, {"atoms": "Y6–O11", "group": "OH₂", "length_ang": 2.436, "bond_order": 0.29, "charge": -0.7, "hydrogen_bonds_accepted": 0, "angle_from_the_leaving_atom": 162}, {"atoms": "Y6–O13", "group": "OH₂", "length_ang": 2.422, "bond_order": 0.29, "charge": -0.76, "hydrogen_bonds_accepted": 0, "angle_from_the_leaving_atom": 120}, {"atoms": "Y6–O14", "group": "OH₂", "length_ang": 2.386, "bond_order": 0.31, "charge": -0.75, "hydrogen_bonds_accepted": 0, "angle_from_the_leaving_atom": 95}]}, {"point": "intermediate 1", "what": "an intermediate with the bond whole, and a new group other than water on the metal", "molecules": "Y₂H₁₆O₉F₃⁺", "free_energy_at_25_C_kJ_per_mol": {"ωB97M-V": -234.0, "PBE0-D3(BJ)": -190.0, "r²SCAN-D4": -213.7, "LC-ωPBE-D3(BJ)": -214.8, "ωB97M-V in C-PCM": -290.9}, "energy_without_thermal_terms_by_ωB97M-V_kJ_per_mol": -310.7, "centre": "Y6", "centre's_charge": 1.49, "centre's_neighbours": [{"atoms": "Y6–O5", "group": "OH(Y), which leaves", "length_ang": 2.282, "bond_order": 0.45, "charge": -0.83, "hydrogen_bonds_accepted": 0}, {"atoms": "Y6–O1", "group": "OH₂", "length_ang": 2.433, "bond_order": 0.29, "charge": -0.7, "hydrogen_bonds_accepted": 0, "angle_from_the_leaving_atom": 176}, {"atoms": "Y6–F8", "group": "F", "length_ang": 2.181, "bond_order": 0.47, "charge": -0.64, "hydrogen_bonds_accepted": 1, "angle_from_the_leaving_atom": 83}, {"atoms": "Y6–F9", "group": "F", "length_ang": 2.115, "bond_order": 0.61, "charge": -0.65, "hydrogen_bonds_accepted": 0, "angle_from_the_leaving_atom": 101}, {"atoms": "Y6–F10", "group": "F", "length_ang": 2.188, "bond_order": 0.46, "charge": -0.65, "hydrogen_bonds_accepted": 1, "angle_from_the_leaving_atom": 83}, {"atoms": "Y6–O11", "group": "OH₂", "length_ang": 2.421, "bond_order": 0.29, "charge": -0.76, "hydrogen_bonds_accepted": 0, "angle_from_the_leaving_atom": 100}]}, {"point": "saddle 2", "what": "Between the two ends of its descents, Y6–O5 breaks.", "unstable_mode_per_cm": "79i", "that_mode_mostly_changes": ["O5–Y6"], "free_energy_at_25_C_kJ_per_mol": {"ωB97M-V": -186.5, "PBE0-D3(BJ)": -150.3, "r²SCAN-D4": -169.6, "LC-ωPBE-D3(BJ)": -172.0, "ωB97M-V in C-PCM": -250.7}, "energy_without_thermal_terms_by_ωB97M-V_kJ_per_mol": -250.8, "centre": "Y6", "centre's_charge": 1.47, "centre's_neighbours": [{"atoms": "Y6–O5", "group": "OH(Y), which leaves", "length_ang": 3.129, "bond_order": 0.09, "charge": -0.84, "hydrogen_bonds_accepted": 1}, {"atoms": "Y6–F8", "group": "F", "length_ang": 2.177, "bond_order": 0.48, "charge": -0.61, "hydrogen_bonds_accepted": 1, "angle_from_the_leaving_atom": 73}, {"atoms": "Y6–F9", "group": "F", "length_ang": 2.118, "bond_order": 0.6, "charge": -0.65, "hydrogen_bonds_accepted": 0, "angle_from_the_leaving_atom": 161}, {"atoms": "Y6–F10", "group": "F", "length_ang": 2.122, "bond_order": 0.58, "charge": -0.66, "hydrogen_bonds_accepted": 0, "angle_from_the_leaving_atom": 82}, {"atoms": "Y6–O11", "group": "OH₂", "length_ang": 2.436, "bond_order": 0.27, "charge": -0.77, "hydrogen_bonds_accepted": 0, "angle_from_the_leaving_atom": 52}, {"atoms": "Y6–O12", "group": "OH₂", "length_ang": 2.456, "bond_order": 0.28, "charge": -0.7, "hydrogen_bonds_accepted": 0, "angle_from_the_leaving_atom": 124}, {"atoms": "Y6–O14", "group": "OH₂", "length_ang": 2.386, "bond_order": 0.31, "charge": -0.75, "hydrogen_bonds_accepted": 0, "angle_from_the_leaving_atom": 83}]}, {"point": "the products' complex", "molecules": "YH₁₀O₆⁺ + YH₆O₃F₃", "free_energy_at_25_C_kJ_per_mol": {"ωB97M-V": -209.4, "PBE0-D3(BJ)": -173.4, "r²SCAN-D4": -189.2, "LC-ωPBE-D3(BJ)": -195.1, "ωB97M-V in C-PCM": -274.2}, "energy_without_thermal_terms_by_ωB97M-V_kJ_per_mol": -258.8, "centre": "Y6", "centre's_charge": 1.52, "centre's_neighbours": [{"atoms": "Y6–O5", "group": "OH(Y), which leaves", "length_ang": 6.852, "bond_order": 0, "charge": -0.89, "hydrogen_bonds_accepted": 0}, {"atoms": "Y6–O3", "group": "OH₂", "length_ang": 2.422, "bond_order": 0.29, "charge": -0.71, "hydrogen_bonds_accepted": 0}, {"atoms": "Y6–F8", "group": "F", "length_ang": 2.149, "bond_order": 0.52, "charge": -0.6, "hydrogen_bonds_accepted": 1}, {"atoms": "Y6–F9", "group": "F", "length_ang": 2.111, "bond_order": 0.61, "charge": -0.65, "hydrogen_bonds_accepted": 0}, {"atoms": "Y6–F10", "group": "F", "length_ang": 2.15, "bond_order": 0.52, "charge": -0.61, "hydrogen_bonds_accepted": 1}, {"atoms": "Y6–O11", "group": "OH₂", "length_ang": 2.431, "bond_order": 0.28, "charge": -0.71, "hydrogen_bonds_accepted": 0}, {"atoms": "Y6–O13", "group": "OH₂", "length_ang": 2.351, "bond_order": 0.34, "charge": -0.76, "hydrogen_bonds_accepted": 0}], "imaginary_modes_counted_as_real_per_cm": ["34i"]}], "barrier": {"at_25_C_kJ_per_mol": {"ωB97M-V": 47.5, "PBE0-D3(BJ)": 39.7, "r²SCAN-D4": 44.1, "LC-ωPBE-D3(BJ)": 42.8, "ωB97M-V in C-PCM": 40.2}, "range_over_the_methods_kJ_per_mol": 7.8, "that_range_as_percent_of_ωB97M-V's_barrier": 16, "by_ωB97M-V_it_runs": "from intermediate 1 to saddle 2", "its_parts_by_ωB97M-V_kJ_per_mol": {"energy_in_a_vacuum": 124.9, "the_continuum": -65.0, "zero_point_energy": -8.5, "thermal_enthalpy": 1.2, "minus_T_times_entropy": -5.1}, "the_same_rise_by_the_structures'_B3LYP-D4_kJ_per_mol": 36.5}, "rates": [{"celsius": 25, "barrier_by_ωB97M-V_kJ_per_mol": 47.5, "log10_of_the_rate_per_second_with_1_mol_per_L_of_etchant_with_its_parts_together": {"ωB97M-V": 4.5, "PBE0-D3(BJ)": 5.8, "r²SCAN-D4": 5.1, "LC-ωPBE-D3(BJ)": 5.3, "ωB97M-V in C-PCM": 5.8}}, {"celsius": 80, "barrier_by_ωB97M-V_kJ_per_mol": 47.0, "log10_of_the_rate_per_second_with_1_mol_per_L_of_etchant_with_its_parts_together": {"ωB97M-V": 5.9, "PBE0-D3(BJ)": 7.1, "r²SCAN-D4": 6.4, "LC-ωPBE-D3(BJ)": 6.6, "ωB97M-V in C-PCM": 7.0}}], "net_reaction": {"about": "That bond's reaction with the neutral reagent, between separate molecules in the continuum with no explicit water, each at 1 mol/L but for water, which is pure. The form of [OH][Y]([OH])(<-[OH2])[O][Y](<-[OH2])([F])[F] that is used has OH(Y) and OH(Y)(Y) in place of the named form's O(Y)(Y) and OH₂(Y), since none was found that is clearly lower by ωB97M-V. Against eight measured equilibria, ωB97M-V's net reactions are 28 kJ/mol (109%) too favourable for the four in which HF replaces a borate's OH, and 6 (47%) off on average for the rest. Against the NBS tables (Wagman et al., J. Phys. Chem. Ref. Data 11, Suppl. 2, 1982), ωB97M-V in SMD hydrates a lone HF 14 kJ/mol (43%) too weakly, and a water 4 kJ/mol (16%) too strongly, which by itself makes the side with HF too high.", "smiles": "F + [OH][Y]([OH])(<-[OH2])[O][Y](<-[OH2])([F])[F] >> [OH2]->[Y]([F])([F])[F] + [OH][Y]([OH])([OH])<-[OH2]", "free_energy_at_25_C_kJ_per_mol": {"ωB97M-V": -35.1, "PBE0-D3(BJ)": -28.3, "r²SCAN-D4": -32.6, "LC-ωPBE-D3(BJ)": -34.5, "CCSD(T)": -33.4, "ωB97M-V in C-PCM": -21.1}, "energy_without_thermal_terms_by_ωB97M-V_kJ_per_mol": -12.7}, "other_saddles_or_held_points": {"about": "These are the structures' own B3LYP-D4 energies, with no thermal terms, above the reactants' complex. None is on the paths above.", "list": [{"between": ["the products' complex", "an intermediate with the bond whole, and a new group other than water on the metal"], "is_a_saddle": true, "energy_kJ_per_mol": 23.3, "changing_bonds_ang": ["O–Y 2.93"]}, {"between": ["intermediate 1", "an intermediate with the bond whole, and a new group other than water on the metal"], "is_a_saddle": true, "energy_kJ_per_mol": 25.4, "changing_bonds_ang": ["O–H 1.02", "O–H 1.57", "O–H 1.20", "O–H 1.22"]}, {"between": ["the reactants' complex", "an intermediate with the bond whole, and a new group other than water on the metal"], "is_a_saddle": true, "energy_kJ_per_mol": 59.9, "changing_bonds_ang": ["Y–F 2.93"]}]}, "starts_in_the_search": 10312, "series": ["MF₂(H₂O)–OM(OH)₂(H₂O), in which what changes is the element M", "YF₂(H₂O)–OY(OH)₂(H₂O) with each etchant"], "structures_ang": {"the separate cluster": ["O -1.307 -0.184 2.841", "Y 0.202 -0.568 1.391", "O 1.516 -2.129 1.977", "O 1.244 1.373 0.673", "O -0.793 -1.107 -0.535", "Y -0.757 0.159 -2.373", "O 0.264 1.927 -1.601", "F -2.675 0.580 -3.107", "F 0.430 -0.724 -3.862", "H -1.448 -0.585 3.709", "H 1.535 -2.689 2.763", "H -1.217 -1.977 -0.599", "H 2.211 1.433 0.646", "H 0.887 1.665 -0.259", "H -0.092 2.825 -1.662"], "the reactants' complex": ["O -3.016 0.749 2.140", "Y -0.941 0.016 1.177", "O 0.085 -2.769 -1.293", "O -1.727 1.117 -0.750", "O 1.044 -0.241 0.210", "Y 1.141 -0.775 -2.016", "O -0.080 2.235 1.614", "F 2.132 -1.033 -3.868", "F -0.853 -0.370 -2.721", "F 0.021 3.049 -0.812", "O 1.603 1.544 -2.113", "O -1.533 -1.976 0.548", "O 3.176 -1.842 -1.245", "O -0.317 -0.373 3.438", "H -3.590 1.362 1.653", "H -0.591 -2.532 -0.556", "H -1.525 0.560 -1.547", "H -1.157 1.929 -0.864", "H -0.598 2.841 2.165", "H 0.017 2.678 0.716", "H -3.084 1.004 3.074", "H 1.760 1.945 -2.982", "H 0.994 2.175 -1.607", "H 3.221 -2.195 -0.342", "H -2.405 -2.392 0.552", "H 0.668 -3.446 -0.917", "H 3.663 -2.471 -1.801", "H 1.735 0.366 0.513", "H -0.263 -1.273 3.798", "H 0.419 0.120 3.835"], "saddle 1": ["O 0.358 2.101 3.452", "Y 0.367 1.347 1.178", "O 0.371 3.736 0.978", "O -1.740 0.485 1.717", "O -0.558 1.071 -0.837", "Y -0.283 -0.887 -1.944", "O 2.275 1.488 -0.251", "F 1.752 -0.199 -2.158", "F -1.273 -0.205 -3.680", "F -2.706 -0.987 -0.046", "O 0.700 -2.679 -3.269", "O 1.234 -0.529 1.876", "O -1.949 -2.633 -1.737", "O 0.471 -2.091 -0.027", "H 0.245 1.437 4.152", "H 0.649 4.135 0.137", "H -1.899 0.095 2.590", "H -2.154 -0.141 1.021", "H 3.136 1.289 0.147", "H 2.168 0.852 -1.015", "H -0.178 2.864 3.723", "H 0.254 -3.542 -3.268", "H 1.646 -2.874 -3.176", "H -2.557 -2.752 -2.483", "H 2.179 -0.634 2.049", "H 0.737 4.302 1.676", "H -2.450 -2.112 -1.030", "H -1.480 1.368 -0.875", "H 0.796 -1.531 0.765", "H -0.111 -2.774 0.336"], "intermediate 1": ["O 1.977 -3.873 -1.836", "Y -0.599 1.022 0.519", "O -0.037 2.682 2.221", "O -2.199 -0.718 0.071", "O -0.145 0.326 -1.582", "Y 0.895 -1.694 -1.789", "O 1.750 1.438 0.169", "F 2.660 -0.523 -1.272", "F 1.060 -1.838 -3.893", "F -1.136 -2.469 -1.549", "O 1.051 -2.332 0.540", "O 0.113 -0.431 2.011", "O -2.692 1.703 1.492", "O -0.878 3.163 -0.609", "H 2.489 -4.167 -2.606", "H 0.438 3.475 1.924", "H -2.633 -1.157 0.818", "H -1.856 -1.440 -0.526", "H 2.180 0.716 -0.370", "H 2.283 1.529 0.973", "H 2.456 -4.201 -1.058", "H 0.689 -1.609 1.171", "H 0.590 -3.149 0.780", "H -2.787 2.603 1.841", "H 0.780 -0.166 2.659", "H 0.466 2.350 2.981", "H -3.521 1.506 1.028", "H -0.941 0.359 -2.135", "H -0.816 3.164 -1.578", "H -1.635 3.729 -0.392"], "saddle 2": ["O 0.257 0.527 -3.549", "Y -0.716 0.708 -1.347", "O -2.657 1.008 -2.753", "O -0.282 3.002 -1.839", "O 1.167 -0.149 -0.662", "Y 0.943 -1.801 1.985", "O -1.803 -1.346 -1.089", "F -0.442 -2.694 0.562", "F 0.231 -3.166 3.440", "F 2.591 -2.840 1.143", "O 2.114 0.307 1.640", "O 2.239 -1.304 4.012", "O -1.333 1.436 0.600", "O -0.753 -0.201 2.494", "H -0.158 0.943 -4.321", "H -3.487 0.555 -2.532", "H -0.716 3.707 -1.332", "H -0.226 3.323 -2.754", "H -1.299 -1.951 -0.459", "H -2.062 -1.878 -1.856", "H 1.214 0.627 -3.674", "H 3.080 0.278 1.706", "H 1.883 0.290 0.648", "H 1.731 -0.717 -1.205", "H 2.345 -2.004 4.674", "H -2.909 1.903 -3.031", "H -1.587 -0.557 2.835", "H -1.442 2.345 0.908", "H 3.082 -0.826 3.989", "H -1.006 0.475 1.765"], "the products' complex": ["O 0.551 1.951 1.350", "Y 1.939 1.170 -0.382", "O -3.172 -3.023 -0.143", "O 3.481 -0.014 -1.792", "O 2.755 2.995 -1.034", "Y -2.463 -0.980 0.947", "O 3.599 1.092 1.395", "F -1.813 0.979 1.547", "F -3.598 -1.636 2.602", "F -0.558 -1.834 1.462", "O -4.540 -0.003 0.148", "O 0.183 0.939 -1.677", "O -1.813 -0.559 -1.273", "O 1.645 -1.071 0.381", "H 0.914 2.053 2.243", "H -3.412 -3.793 0.397", "H 3.864 0.440 -2.560", "H 3.260 -0.910 -2.095", "H 3.808 0.255 1.840", "H 4.445 1.557 1.295", "H -0.374 1.582 1.453", "H -4.512 0.629 -0.589", "H -5.178 0.362 0.783", "H 3.317 3.733 -1.289", "H -0.040 1.608 -2.339", "H -2.663 -3.374 -0.891", "H -0.991 0.051 -1.466", "H -1.806 -1.266 -1.935", "H 0.802 -1.381 0.820", "H 2.372 -1.551 0.803"]}, "run_times": ["search by a learned potential (OrbMol-v2) plus a model of solvation (30 atoms): 802 s on 32 vCPUs (AMD EPYC).", "convergence of saddles, with the descents to their ends, by B3LYP-D4 in C-PCM water, in PySCF, 8 runs (30 atoms): 541 to 1,657 s each on 16 vCPUs (AMD EPYC, Intel Xeon).", "relaxation of the lowest candidates by B3LYP-D4 in C-PCM water, in PySCF, 7 runs (30 atoms): 167 to 1,407 s each on 16 vCPUs (AMD EPYC, Intel Xeon).", "search by a learned potential (OrbMol-v2) plus a model of solvation, 7 runs (15 to 30 atoms): 51 to 1,652 s each on 16 vCPUs (AMD EPYC, Intel Xeon).", "vibrations by B3LYP-D4 in C-PCM water, in PySCF, 7 runs (30 atoms): 804 to 1,458 s each on 32 vCPUs (AMD EPYC, Intel Xeon).", "def2-TZVPD single points in PySCF, in four functionals in SMD water, and in ωB97M-V also in C-PCM and a vacuum, 13 runs (30 atoms): 860 to 1,985 s each on 8 vCPUs (AMD EPYC, Intel Xeon).", "relaxation of the lowest candidates by B3LYP-D4 in C-PCM water, in PySCF (15 atoms): 813 s on 8 vCPUs (AMD EPYC).", "vibrations by B3LYP-D4 in C-PCM water, in PySCF (15 atoms): 398 s on 16 vCPUs (AMD EPYC).", "relaxation of the lowest candidates by B3LYP-D4 in C-PCM water, in PySCF, 8 runs (2 to 15 atoms): 12 to 165 s each on 4 vCPUs (AMD EPYC, Intel Xeon).", "vibrations by B3LYP-D4 in C-PCM water, in PySCF, 4 runs (2 to 15 atoms): 7 to 311 s each on 4 vCPUs (AMD EPYC).", "search by a learned potential (OrbMol-v2) plus a model of solvation, 3 runs (2 to 10 atoms): 11 to 288 s each on 4 vCPUs (AMD EPYC).", "def2-TZVPD single points in PySCF, in four functionals in SMD water, and in ωB97M-V also in C-PCM and a vacuum, 5 runs (2 to 15 atoms): 11 to 780 s each on 4 vCPUs (AMD EPYC)."]}